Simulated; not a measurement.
{"formula": "Sc3RhGa2AlGe2", "space_group": "Amm2", "property": "optical response and colour of a metal", "method": {"name": "r²SCAN", "program": "dft", "known_error": "In our tests on 21 metals, its reflectance near 633 nm missed the measured one by 4 percentage points in the median, but by 19 to 28 in copper, TiN and AuAl₂, and in an earlier test by 38 in VN."}, "notes": ["The spectrum is that of independent particles, without local fields or spin–orbit coupling. The free electrons' damping isn't calculated, but taken as 0.1 eV. The transitions between bands are smeared by 0.1 eV, and their lifetimes, which would smooth peaks and dips, are left out.", "A reflectance is a flat surface's at normal incidence, and the colour is that of its mirror reflection in daylight. They and ε are means over polarisations. The film is free-standing and has that mean ε, and the sunlight is AM1.5G. The sphere is far smaller than the wavelength, and a value for a range is a mean over photon energy. The dip is the lowest clear local minimum from 390 to 750 nm, and its place is only rough.", "The lowest plasmon is taken as the first energy at which ε₁ rises through zero with an ε₂ under 2, or under 5 if that zero is sharp. The strongest peak of energy loss can lie far higher. Over 8 eV ε₁ often grazes zero, so the plasmon can be many eV wide, and another zero could have counted. Its energy hasn't been tested against measurement."], "structure": {"cell": {"a": 4.055, "b": 11.561, "c": 6.616}, "sites": [["Sc", "2a", 0, 0, 0], ["Sc", "4d", 0, 0.2076, 0.3804], ["Rh", "2a", 0, 0, 0.5831], ["Ga", "4e", 0.5, 0.1211, 0.7045], ["Al", "2b", 0.5, 0, 0.3532], ["Ge", "4e", 0.5, 0.1649, 0.0879]], "relaxed_in": "r²SCAN", "starting_structure": "a calculated one from the Open Quantum Materials Database"}, "values": {"unscreened_plasma_energy_of_free_electrons_eV": 2.77, "least_unscreened_plasma_energy_over_polarisations_eV": 2.69, "polarisation_of_plasmon_and_onset": "none, as they are those of the mean ε", "lowest_plasmon_eV": 16.1, "interband_onset_eV": null, "reflectance_percent": {"450 nm": 54, "550 nm": 48, "633 nm": 49, "650 nm": 50}, "permittivity_at_633_nm": {"ε1": 11, "ε2": 20}, "dip_in_reflectance": {"wavelength_nm": 520, "reflectance_percent": 48}, "interband_ε2": {"0.5 eV": 24, "0.75 eV": 8.8, "1 eV": 17, "1.25 eV": 21, "1.5 eV": 20, "2 eV": 20, "3 eV": 18, "5 eV": 10}, "colour_CIELAB": {"L*": 75, "a*": 3, "b*": -4, "C*": 5}, "sunlight_absorbed_by_an_opaque_piece_percent": 51, "daylight_through_a_10_nm_film_percent": 22, "width_of_hyperbolic_range_eV": 0.0, "absorption_of_a_small_sphere_in_water_um2_per_um3": {"400 to 700 nm": 9.7, "700 to 1350 nm": 3.6}, "mean_interband_ε2_from_800_to_2500_nm": 17}, "ground_state": {"method": "r²SCAN", "program": "dft", "energy_above_hull_meV_per_atom": 0, "magnetic_order": "none"}, "notes_on_the_results": {"notes": ["The free electrons' plasma energy is 2.77 eV (2.9 along a, 2.7 along b and 2.7 along c). The mean ε₁ first rises through zero at 0.64 eV, but with an ε₂ of 14 that is too damped to count as a plasmon. The lowest zero that is sharp, or has little loss, is the plasmon at 16.10 eV.", "Up to 8 eV, the mean ε₂ of the transitions between bands has a local peak of 25 at 2.7 eV. It is already over 1 at 0.3 eV, the lowest energy that is looked at, so no onset is given. A clear window, in which it stays under 1 just above the plasmon, is looked for only where the plasmon lies under 5 eV.", "At 633 nm, depending on the polarisation, it reflects 50% along a, 49% along b and 48% along c, a contrast of 2 points.", "The absorption of a small sphere of it in water has no strong, clear peak between 0.5 and 5 eV, but rises to 54 μm² per μm³ by 5 eV. The sphere's plasmon needs ε₁ near −3.5 and a small ε₂.", "From 3.65 eV to 3.91 eV, ε₁ is negative for one polarisation and positive for another, and that is the widest of several such stretches. But to count as hyperbolic it has to be larger in size than ε₂ in both, and no such range is 0.05 eV wide. Within that stretch it comes nearest at 3.80 eV, where ε is 1.3 + 15i along a, −3.0 + 21i along b and −1.5 + 21i along c."]}, "run_times": {"this_property": ["r²SCAN single point with independent-particle optics (9 atoms, 420 k-points, 67 empty bands, k·p interpolation between the k-points): 52 min on 4 vCPUs (AMD EPYC)."]}}